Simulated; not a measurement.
{"formula": "Cs3Ag2Cl2F5", "space_group": "I4/mmm", "property": "magnetic ground state among collinear orders", "method": {"name": "r²SCAN", "program": "dft", "known_error": "On oxides and halides that come out as metals without a U in our tests, it told rightly whether a magnet has a net moment or is an antiferromagnet in 25 of 44, and gave moments to 32 of 38 that have no magnetic order. Its competing phases and elements may have used any of our builds. Put on one zero, their energies agreed within 0.13 meV per atom in nine of ten, but about one magnetic run in fifty ended in another state."}, "notes": ["The moments are spins alone, and a site's is that within a sphere whose radius is about 0.4 of its atom's shortest bond.", "A label such as F2 counts that element's sites, in the structure's order.", "Without a U, r²SCAN can turn an insulating oxide or halide with moments into a metal.", "r²SCAN can give a metal moments that are too large, or that the real one lacks, and can choose the wrong order."], "caution": "Some of these results are doubtful; see the notes after them.", "structure": {"cell": {"a": 4.672, "c": 24.508}, "sites": [["Cs", "2a", 0, 0, 0], ["Cs", "4e", 0, 0, 0.1654], ["Ag", "4e", 0, 0, 0.4131], ["Cl", "4e", 0, 0, 0.3126], ["F", "2b", 0, 0, 0.5], ["F", "8g", 0, 0.5, 0.0849]], "relaxed_in": "r²SCAN", "starting_structure": "a calculated one from the Alexandria database"}, "values": {"magnetic_order": "antiferromagnetic", "kind_of_order_is_decided_in_this_method": true, "net_moment_μB_per_formula_unit": 0.0, "site_moments_μB": {"Ag": [0.39, -0.39], "Cl": [0.1, -0.1], "F2": [0.11, -0.11]}, "list_of_orders": [{"order": "the ground state's order (spins opposed in all of the Ag–Ag pairs at 4.25 Å and all at 8.68 Å)", "energy_meV_per_magnetic_atom": -19.0}, {"order": "spins opposed in all of the Ag–Ag pairs at 4.25 Å and none at 8.68 Å", "energy_meV_per_magnetic_atom": -18.9}, {"order": "no moments", "energy_meV_per_magnetic_atom": 0}]}, "ground_state": {"method": "r²SCAN", "program": "dft", "energy_above_hull_meV_per_atom": 40}, "notes_on_the_results": {"notes": ["By their coarse meshes of k-points, the list's energies can be several meV off.", "Spins are opposed in all of the Ag–Ag pairs at 4.26 Å and in none at 4.67 Å. The spins form alternating (001) layers, 4.3 to 8.0 Å apart. The pairs that F bridges at over 140° are Ag–F–Ag at 4.26 Å (180°), all opposed; and Ag–F–Ag at 4.67 Å (178°), all parallel.", "This is the lowest state found from ten collinear starts. The list's distances and energies, per Ag, are from rougher runs with fewer k-points, on the structure relaxed from parallel spins. With the two compared states relaxed and with the full k-points, this state lies 19.3 meV per Ag below the state without moments."]}}